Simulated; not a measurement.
{"formula": "InGaAs2", "space_group": "P-4m2", "property": "point defect", "of": {"defect": "interstitial Ga"}, "method": {"name": "r²SCAN+rVV10 supercell at one k-point, searched from several starting structures in PBEsol, corrected for its size, and set against HSE06's band edges", "program": "VASP 6.6.1, with our DFT code for the band edges and the permittivity, and pydefect 0.10.1 for the correction", "known_error": "This sort of defect wasn't checked systematically, but donors' levels deeper than 0.1 eV were 0.4 eV from measured ones on average, and anion vacancies' 0.6 eV; formation energies were 0.5 eV off for Schottky and Frenkel pairs, nearly all in halides, and a like calculation of neutral oxygen vacancies was 0.8 eV off."}, "caution": "Some of these results are doubtful; see the notes after them.", "values": {"host_band_gap_eV": 0.7, "stable_charges": [2, 1, 0], "further_charges_may_be_stable": true, "transition_levels": [{"charges": "+2/+1", "above_valence_band_eV": 0.03, "below_conduction_band_eV": 0.68}, {"charges": "+1/0", "above_valence_band_eV": 0.7, "below_conduction_band_eV": 0.0, "kind": "shallow donor"}], "formation_energy_with_fermi_level_at_valence_band_top_eV": {"+3": 1.75, "+2": 1.69, "+1": 1.71, "0": 2.41}, "formation_energy_with_fermi_level_in_mid_gap_eV": 2.06, "growth_for_these_energies": {"favours_the_defect": "most", "chemical_potentials_from_elements_at_0_K_eV": {"Ga": -0.16}, "in_equilibrium_with": ["the phases into which the crystal would decompose, in its place", "elemental In", "solid GaAs from the Materials Project"]}, "opposite_growth": {"chemical_potentials_from_elements_at_0_K_eV": {"Ga": -0.88}, "in_equilibrium_with": ["the phases into which the crystal would decompose, in its place", "elemental As", "solid InAs from the Materials Project"], "adds_to_formation_energy_eV": 0.72}, "unpaired_electrons": {"+2": 1, "+1": 0}}, "structure": {"cell": {"a": 4.136, "c": 5.898}, "sites": [["In", "1a", 0, 0, 0], ["Ga", "1c", 0.5, 0.5, 0.5], ["As", "2g", 0, 0.5, 0.2702]], "relaxed_in": "r²SCAN+rVV10", "starting_structure": "a calculated one from the Materials Project"}, "ground_state": {"method": "r²SCAN+rVV10", "program": "our DFT code", "energy_above_hull_meV_per_atom": 23, "magnetic_order": "none"}, "notes_on_the_results": {"notes": ["Charges from +3 to +1 were calculated, in a supercell of 48 atoms whose images lie 11.0 Å apart. There, at one mean-value k-point, away from Γ, VASP relaxed eight defect structures with PBEsol, and then, with r²SCAN+rVV10, the best at each charge that the defect held. A relaxation stops, often at its first step in the second functional, once it is predicted to gain under 4 meV more in the first or 8 meV in the second, and that gain is counted. One that runs out of steps may have up to 50 meV left. The size correction (after Kumagai and Oba) uses a static permittivity of 14.7 to 15.3 by axis. Across a direct gap of only 0.37 eV that permittivity may be too large, and so the correction too small.", "Aligned by the mean electrostatic potential, HSE06's valence-band top lies 0.15 eV below r²SCAN+rVV10's, and its conduction-band bottom 0.21 eV above r²SCAN+rVV10's, whose gap is 0.34 eV with the supercell's settings. Unless it is said below, a deep level stays put while those edges move, so its depth changes by that edge's shift.", "The level (+1/0) is shallow: no supercell had that charge, and a hydrogen-like model with a calculated band mass of 0.058 free-electron masses binds it by under 0.01 eV.", "At a charge of +2, with one unpaired electron and 30% of the atoms' spin on one Ga, it has 4 As at 2.53 Å, 4 Ga at 3.04 Å and 1 In at 3.08 Å. At a charge of +1, it has 4 As at 2.68 Å, 2 Ga at 2.96 to 3.00 Å and 4 In at 3.03 Å.", "These energies put the crystal 23 meV per atom above its competing phases of other formulas, which is within the functional's error, so it is taken as level with them, which narrows the chemical potentials' range or fixes them. From its element at 0 K, whatever else that would form, it costs 0.16 eV less.", "No run was made at a charge of 0, so a deeper state there isn't ruled out. No run was made at a negative charge, since the search stops where PBEsol shows no level of the defect's own for more electrons, so such a state isn't ruled out. That near the valence-band top, and at so high a charge, (+2/+1) may not lie in the gap at all, given the error of the correction for the cell's size.", "At a charge of +3, where it isn't stable, the last carriers may be the band's own, which only so small a cell holds near the defect. The level (+2/+1) lies inside r²SCAN's own valence band, and would leave the gap if it moved with that edge to HSE06's. Each charge's spin was chosen in PBEsol, at a k-point that splits degenerate levels, so a higher one may be the true one. Only its likeliest places were calculated, so a lower one may have been missed. With so narrow a gap in r²SCAN the bands are far from parabolic, so the band mass is rough, and so is a shallow level's depth. Only the nearest neighbours are listed, so longer bonds may be left out.", "The remaining notes are on the crystal's structure and ground state.", "Another structure of this formula, one from Alexandria in space group I-42d, lies 15 meV per atom below the crystal.", "In r²SCAN+rVV10, a gap as narrow as this crystal's is often half the real one, or less."]}, "run_times": {"this_property": ["Our DFT code, r²SCAN single point, 2 runs (4 atoms): 5 s (96 k-points) and 10 s (392 k-points) on 4 vCPUs (AMD EPYC).", "Our DFT code, r²SCAN single point with band energies, 4 runs (4 atoms): from 6 s (216 k-points, bands at 3 k-points) to 14 s (216 k-points, bands at 138 k-points) on 4 vCPUs (AMD EPYC), summing to 34 s.", "Our DFT code, HSE06 single point with band energies (4 atoms, 245 k-points, bands at 1 k-point): 33 s on 16 vCPUs (AMD EPYC).", "Our DFT code, r²SCAN DFPT Γ-point phonons, permittivity and Born charges with their ground state (4 atoms, 392 k-points, further k-points of its own for the field's response): 38 s on 16 vCPUs (AMD EPYC).", "pydefect, finite-size charge corrections, 11 runs: 2 to 3 s each on 4 vCPUs (AMD EPYC), summing to 28 s.", "Its runs, timed or not, include those on the perfect crystal, and any on an element, but not those behind its hull of competing phases."]}}